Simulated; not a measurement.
{"formula": "ScCoZn2", "space_group": "Cmcm", "property": "Bader charges", "method": {"name": "r²SCAN, with Bader's analysis of the density", "program": "our DFT code", "known_error": "In our tests on over 100 crystals, our DFT code's and VASP's mean charges of an element differed by 0.01 e in the median, and by about 0.3 e at most, in perchlorates, where our DFT code's match a calculation with all the electrons."}, "notes": ["A Bader charge is not an oxidation state: in a salt it's usually smaller, and in an alloy it also counts how the atoms share the space.", "Our own script averages the atoms' charges, and gives any maximum of the density on a bond between two like atoms of a non-metal or metalloid to those atoms.", "Electrons between the atoms, as in an electride, count as an atom's unless the density has a maximum there.", "The remaining notes are on the crystal's structure and ground state.", "r²SCAN puts the magnetic metals Cr, Fe and Co too low in energy beside many of their compounds, so one that has been made can seem unstable, most of all where that element is among its competing phases.", "r²SCAN can give a metal moments that are too large, or that the real one lacks, and can choose the wrong order."], "values": {"mean_charges_e": {"Sc": 1.51, "Co": -0.82, "Zn": -0.34}, "mean_basin_volumes_Å3": {"Sc": 11.4, "Co": 16.1, "Zn": 16.7}}, "structure": {"cell": {"a": 3.517, "b": 9.056, "c": 7.66}, "sites": [["Sc", "4c", 0, 0.0629, 0.25], ["Co", "4c", 0, 0.7787, 0.25], ["Zn", "8f", 0, 0.3544, 0.0426]], "relaxed_in": "r²SCAN", "starting_structure": "a calculated one from the Alexandria database"}, "ground_state": {"method": "r²SCAN", "program": "our DFT code", "energy_above_hull_meV_per_atom": 98, "magnetic_order": "antiferromagnetic"}, "run_times": {"this_property": ["Our DFT code, r²SCAN single point with Bader charges (16 atoms, 400 k-points, spin-polarised): 73 s on 16 vCPUs (AMD EPYC)."]}}